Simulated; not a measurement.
{"material": "rutile TiO₂ with 1 Mg for Ti and 1 O vacancy in 16 formula units, in the lowest arrangement found, stress-free", "wanted": "its energy against competing phases", "series": ["rutile TiO₂ with n times 1 Mg for Ti and 1 O vacancy, in the lowest arrangement found, stress-free: the share changes", "rutile TiO₂ with 1 M for Ti and 1 O vacancy in 16 formula units, in the lowest arrangement found, stress-free: M changes", "rutile TiO₂ with 1 Mg for Ti in 16 formula units, made neutral, in the lowest arrangement found, stress-free: what makes it neutral changes"], "method": "Plane-wave PAW DFT in VASP 6.6.1 (a patched build, r10), at 0 K and without spin, in a neutral periodic cell, Ti₁₅MgO₃₁. It has a cutoff of 600 eV, mostly the GW potentials, a correction for Pulay stress, and 8 k-points, moved a quarter of a step off Γ. The learned potential PET-MAD relaxed all 8 distinct arrangements of the added and missing atoms. It then searched for distortions from 178 shaken starts, and PBEsol relaxed its lowest 2 minima and went on from the lowest. The arrangements had two searches, of which the second and longer favoured symmetric ones, and replaced the first only if PBEsol put it 3 meV per formula unit lower. Each functional relaxed the atoms and the lattice itself, and went on downhill wherever a vibration at Γ was unstable, alone or with a strain, whose stiffness was taken from the learned potential. So only distortions with this cell's period were tried. Each other phase has its own search and relaxations, in a cell and on a k-mesh of its own. The α-PbO₂-type and brookite cells had no test of their vibrations in DFT. HSE06's energies are for the r²SCAN+rVV10 structures, as PBEsol's on a fine k-mesh plus the hybrid's change from it on a coarse one.", "definitions": "A formula unit is that of the undoped host, TiO₂, with its share of any added or missing atoms. Energies have no zero-point or thermal part, and no surfaces. A cell's framework is the bonds of the cations on Ti's sites, up to 1.3 times each one's mean length. The cell counts as its phase while it keeps most of the ideal framework's bonds, gains few others, and keeps roughly its shape, so it may be tilted, distorted, or rebuilt around a dopant. Coordinations are Hoppe's effective ones.", "known_errors": ["Against measurements, where the first method is judged by marks that were set beforehand.", "The enthalpy from undoped rutile to anatase, brookite and α-PbO₂-type TiO₂, in r²SCAN+rVV10, PBEsol, the LDA and HSE06: 3 changes are off by 169%, 287%, 240% and 305% of their mean size (mark 50%); the sign is right in 0, 0, 0 and 0 of 3 (mark 100%). That misses.", "Every method here puts undoped anatase, brookite and α-PbO₂-type TiO₂ below rutile, though all three are measured to lie above it.", "In four cases, finer k-meshes moved these energies by up to 1.5 meV per formula unit (6% of that difference), and HSE06's by up to 4 meV (1% of that one).", "A doped cell is one arrangement, and not an average over them. So the arrangement, and the cell's shape, can decide the sign of a change, and of a trend with the share.", "The learned potential slightly favours polar forms. Of the first 135 cells that were searched again from another seed, two ended lower, by 1 and 4 meV per formula unit. "], "the anatase phase's energy over the rutile one's, in meV per formula unit": {"r²SCAN+rVV10": 13.4, "PBEsol": -44.2, "LDA": -10.9, "HSE06": -77.2, "methods_agree_on_the_sign": "no"}, "the α-PbO₂-type phase's energy over the rutile one's, in meV per formula unit": {"r²SCAN+rVV10": 3.0, "PBEsol": 7.0, "LDA": -0.5, "HSE06": 21.9, "methods_agree_on_the_sign": "too close to tell"}, "the brookite phase's energy over the rutile one's, in meV per formula unit": {"r²SCAN+rVV10": -9.2, "PBEsol": -31.4, "LDA": -22.8, "HSE06": -33.8, "methods_agree_on_the_sign": "yes"}, "changes": {"from": "rutile TiO₂, stress-free", "the anatase phase's energy over the rutile one's, in meV per formula unit": {"r²SCAN+rVV10": 17.7, "PBEsol": 18.6, "LDA": 23.7, "HSE06": 14.1, "methods_agree_on_the_sign": "yes"}, "the α-PbO₂-type phase's energy over the rutile one's, in meV per formula unit": {"r²SCAN+rVV10": 29.6, "PBEsol": 29.4, "LDA": 28.0, "HSE06": 28.1, "methods_agree_on_the_sign": "yes"}, "the brookite phase's energy over the rutile one's, in meV per formula unit": {"r²SCAN+rVV10": 6.5, "PBEsol": 9.9, "LDA": 8.6, "HSE06": 7.0, "methods_agree_on_the_sign": "yes"}}, "each_phase_in_r²SCAN+rVV10": {"rutile": {"space_group": "Cm", "a_b_c_A": [4.592, 4.592, 2.962], "volume_per_formula_unit_A3": 31.22, "mean_bond_A_and_coordination": {"Ti": [1.943, 5.7], "Mg": [1.993, 5.0]}, "framework's_bonds": {"ideal": 93, "lost": 0, "new": 0}, "largest_shift_from_an_ideal_site_A": 0.35, "HSE06_gap_eV": 3.55}, "anatase": {"space_group": "Pm", "a_b_c_A": [3.765, 3.794, 9.66], "volume_per_formula_unit_A3": 34.5, "mean_bond_A_and_coordination": {"Ti": [1.931, 5.7], "Mg": [2.028, 4.9]}, "framework's_bonds": {"ideal": 93, "lost": 1, "new": 0}, "largest_shift_from_an_ideal_site_A": 0.64, "HSE06_gap_eV": 3.84}, "α-PbO₂-type": {"space_group": "P1", "a_b_c_A": [4.538, 5.498, 4.911], "volume_per_formula_unit_A3": 30.64, "mean_bond_A_and_coordination": {"Ti": [1.932, 5.4], "Mg": [1.999, 4.9]}, "framework's_bonds": {"ideal": 93, "lost": 0, "new": 0}, "largest_shift_from_an_ideal_site_A": 0.31, "HSE06_gap_eV": 4.31}, "brookite": {"space_group": "P1", "a_b_c_A": [9.171, 5.446, 5.149], "volume_per_formula_unit_A3": 32.15, "mean_bond_A_and_coordination": {"Ti": [1.934, 5.6], "Mg": [1.994, 5.0]}, "framework's_bonds": {"ideal": 93, "lost": 0, "new": 0}, "largest_shift_from_an_ideal_site_A": 0.25, "HSE06_gap_eV": 3.98}}, "run_times": ["a search with the learned potential PET-MAD, 4 runs (47 atoms): 259 to 392 s each on 16 vCPUs (AMD EPYC, Intel Xeon).", "a search with the learned potential PET-MAD, 4 runs (47 atoms): 221 to 356 s each on 32 vCPUs (AMD EPYC).", "PBEsol relaxation in VASP, 16 runs (47 atoms): 157 to 1,149 s each on 32 vCPUs (AMD EPYC, Intel Xeon).", "PBEsol forces on displaced atoms in VASP, 20 runs (47 atoms): 1,078 to 2,835 s each on 32 vCPUs (AMD EPYC, Intel Xeon).", "r²SCAN+rVV10 relaxation in VASP, 5 runs (47 atoms): 575 to 2,695 s each on 32 vCPUs (AMD EPYC, Intel Xeon).", "PBEsol permittivity and Born charges by perturbation theory in VASP, 3 runs (47 atoms): 1,924 to 3,494 s each on 32 vCPUs (AMD EPYC, Intel Xeon).", "r²SCAN+rVV10 forces on displaced atoms in VASP, 14 runs (47 atoms): 852 to 1,986 s each on 32 vCPUs (AMD EPYC, Intel Xeon).", "r²SCAN+rVV10 relaxation under constant forces in VASP, 5 runs (47 atoms): 1,613 to 5,807 s each on 32 vCPUs (AMD EPYC, Intel Xeon).", "r²SCAN+rVV10 levels on a fine mesh in VASP (47 atoms): 1,465 s on 32 vCPUs (AMD EPYC).", "PBEsol relaxation under constant forces in VASP, 4 runs (47 atoms): 385 to 1,325 s each on 32 vCPUs (AMD EPYC).", "PBEsol levels on a fine mesh in VASP, 5 runs (47 atoms): 490 to 1,151 s each on 32 vCPUs (AMD EPYC, Intel Xeon).", "LDA relaxation in VASP, 4 runs (47 atoms): 167 to 904 s each on 32 vCPUs (AMD EPYC, Intel Xeon).", "LDA forces on displaced atoms in VASP, 6 runs (47 atoms): 771 to 1,971 s each on 32 vCPUs (AMD EPYC, Intel Xeon).", "LDA permittivity and Born charges by perturbation theory in VASP (47 atoms): 2,329 s on 32 vCPUs (AMD EPYC).", "LDA relaxation under constant forces in VASP, 2 runs (47 atoms): 712 to 854 s each on 32 vCPUs (AMD EPYC).", "LDA levels on a fine mesh in VASP (47 atoms): 1,135 s on 32 vCPUs (Intel Xeon).", "HSE06 single point in VASP, 4 runs (47 atoms): 1,307 to 2,329 s each on 32 vCPUs (AMD EPYC).", "dielectric-dependent hybrid single point in VASP (47 atoms): 1,133 s on 32 vCPUs (Intel Xeon)."]}